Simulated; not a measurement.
{"formula": "MgZr", "space_group": "P-3m1", "property": "optical response and colour of a metal", "method": {"name": "r²SCAN", "program": "dft", "known_error": "In our tests on 21 metals, its reflectance near 633 nm missed the measured one by 4 percentage points in the median, but by 19 to 28 in copper, TiN and AuAl₂, and in an earlier test by 38 in VN."}, "notes": ["The spectrum is that of independent particles, without local fields or spin–orbit coupling. The free electrons' damping isn't calculated, but taken as 0.1 eV. The transitions between bands are smeared by 0.1 eV, and their lifetimes, which would smooth peaks and dips, are left out.", "A reflectance is a flat surface's at normal incidence, and the colour is that of its mirror reflection in daylight. They and ε are means over polarisations. The film is free-standing and has that mean ε, and the sunlight is AM1.5G. The sphere is far smaller than the wavelength, and a value for a range is a mean over photon energy. The dip is the lowest clear local minimum from 390 to 750 nm, and its place is only rough.", "The lowest plasmon is taken as the first energy at which ε₁ rises through zero with an ε₂ under 2, or under 5 if that zero is sharp. The strongest peak of energy loss can lie far higher. Over 8 eV ε₁ often grazes zero, so the plasmon can be many eV wide, and another zero could have counted. Its energy hasn't been tested against measurement."], "structure": {"cell": {"a": 3.215, "c": 10.407}, "sites": [["Mg", "2d", "1/3", "2/3", 0.1251], ["Zr", "2d", "1/3", "2/3", 0.6193]], "relaxed_in": "r²SCAN", "starting_structure": "a calculated one from the Alexandria database"}, "values": {"unscreened_plasma_energy_of_free_electrons_eV": 3.57, "least_unscreened_plasma_energy_over_polarisations_eV": 3.05, "polarisation_of_plasmon_and_onset": "across c", "lowest_plasmon_eV": 14.31, "interband_onset_eV": null, "reflectance_percent": {"450 nm": 62, "550 nm": 60, "633 nm": 67, "650 nm": 66}, "permittivity_at_633_nm": {"ε1": -11, "ε2": 23}, "dip_in_reflectance": {"wavelength_nm": 510, "reflectance_percent": 57}, "interband_ε2": {"0.5 eV": 80, "0.75 eV": 60, "1 eV": 41, "1.25 eV": 42, "1.5 eV": 34, "2 eV": 21, "3 eV": 13, "5 eV": 3.9}, "plasmonic_quality_−ε1/ε2_at_633_nm": 0.49, "colour_CIELAB": {"L*": 82, "a*": 6, "b*": 0, "C*": 6}, "sunlight_absorbed_by_an_opaque_piece_percent": 34, "daylight_through_a_10_nm_film_percent": 23, "width_of_hyperbolic_range_eV": 0.0, "absorption_of_a_small_sphere_in_water_um2_per_um3": {"400 to 700 nm": 14, "700 to 1350 nm": 4.0}, "mean_interband_ε2_from_800_to_2500_nm": 49}, "ground_state": {"method": "r²SCAN", "program": "dft", "energy_above_hull_meV_per_atom": 58, "magnetic_order": "none"}, "notes_on_the_results": {"notes": ["The free electrons' plasma energy is 3.57 eV (3.8 across c and 3.1 along c). The plasmon is given for light polarised across c, where the crystal conducts best. With the transitions between bands, the lowest plasmon lies at 14.31 eV, where that polarisation's ε₁ rises through zero and ε₂, with the free electrons' part, is 0.35.", "Up to 8 eV, the mean ε₂ of the transitions between bands has a local peak of 7.5 at 4.4 eV. For light polarised across c, the ε₂ of the transitions between bands is already over 1 at 0.3 eV, the lowest energy that is looked at, so no onset is given. A clear window, in which it stays under 1 just above the plasmon, is looked for only where the plasmon lies under 5 eV.", "At 633 nm, depending on the polarisation, it reflects 63% across c and 73% along c, a contrast of 10 points.", "The absorption of a small sphere of it in water has no strong, clear peak between 0.5 and 5 eV, but rises to 133 μm² per μm³ by 5 eV. The sphere's plasmon needs ε₁ near −3.5 and a small ε₂.", "From 0.49 eV to 1.29 eV, ε₁ is negative for one polarisation and positive for another, and that is the widest of several such stretches. But to count as hyperbolic it has to be larger in size than ε₂ in both, and no such range is 0.05 eV wide. Within that stretch it comes nearest at 1.05 eV, where ε is −17 + 39i across c and 20 + 47i along c.", "The remaining notes are on the crystal's structure and ground state.", "The crystal lies 58 meV per atom above another structure of this formula, one from OQMD in space group P4/nmm."]}, "run_times": {"this_property": ["r²SCAN single point with independent-particle optics (4 atoms, 960 k-points, 60 bands, k·p interpolation between the k-points): 37 s on 4 vCPUs (Intel Xeon)."]}}